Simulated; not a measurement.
{"formula": "HfRhGa4", "space_group": "Cmcm", "property": "optical response and colour of a metal", "method": {"name": "r²SCAN", "program": "dft", "known_error": "In our tests on 21 metals, its reflectance near 633 nm missed the measured one by 4 percentage points in the median, but by 19 to 28 in copper, TiN and AuAl₂, and in an earlier test by 38 in VN."}, "notes": ["The spectrum is that of independent particles, without local fields or spin–orbit coupling. The free electrons' damping isn't calculated, but taken as 0.1 eV. The transitions between bands are smeared by 0.1 eV, and their lifetimes, which would smooth peaks and dips, are left out.", "A reflectance is a flat surface's at normal incidence, and the colour is that of its mirror reflection in daylight. They and ε are means over polarisations. The film is free-standing and has that mean ε, and the sunlight is AM1.5G. The sphere is far smaller than the wavelength, and a value for a range is a mean over photon energy.", "The lowest plasmon is taken as the first energy at which ε₁ rises through zero with an ε₂ under 2, or under 5 if that zero is sharp. The strongest peak of energy loss can lie far higher. Over 8 eV ε₁ often grazes zero, so the plasmon can be many eV wide, and another zero could have counted. Its energy hasn't been tested against measurement."], "structure": {"cell": {"a": 4.078, "b": 14.841, "c": 6.532}, "sites": [["Hf", "4c", 0, 0.3735, 0.25], ["Rh", "4c", 0, 0.7203, 0.25], ["Ga", "4a", 0, 0, 0], ["Ga", "4c", 0, 0.557, 0.25], ["Ga", "8f", 0, 0.1763, 0.0454]], "relaxed_in": "r²SCAN", "starting_structure": "a calculated one from the Alexandria database"}, "values": {"unscreened_plasma_energy_of_free_electrons_eV": 4.07, "least_unscreened_plasma_energy_over_polarisations_eV": 3.1, "polarisation_of_plasmon_and_onset": "along a", "lowest_plasmon_eV": 15.07, "interband_onset_eV": null, "reflectance_percent": {"450 nm": 55, "550 nm": 59, "633 nm": 58, "650 nm": 58}, "permittivity_at_633_nm": {"ε1": 2.8, "ε2": 29}, "interband_ε2": {"0.5 eV": 52, "0.75 eV": 46, "1 eV": 34, "1.25 eV": 31, "1.5 eV": 31, "2 eV": 28, "3 eV": 22, "5 eV": 10}, "colour_CIELAB": {"L*": 81, "a*": -1, "b*": 3, "C*": 3}, "sunlight_absorbed_by_an_opaque_piece_percent": 40, "daylight_through_a_10_nm_film_percent": 16, "width_of_hyperbolic_range_eV": 0.0, "absorption_of_a_small_sphere_in_water_um2_per_um3": {"400 to 700 nm": 11, "700 to 1350 nm": 4.0}, "mean_interband_ε2_from_800_to_2500_nm": 38}, "ground_state": {"method": "r²SCAN", "program": "dft", "energy_above_hull_meV_per_atom": 103, "magnetic_order": "none"}, "notes_on_the_results": {"notes": ["The free electrons' plasma energy is 4.07 eV (5.0 along a, 3.1 along b and 3.8 along c). The plasmon is given for light polarised along a, where the crystal conducts best. That polarisation's ε₁ first rises through zero at 1.03 eV, but with an ε₂ of 37 that is too damped to count as a plasmon. The lowest zero that is sharp, or has little loss, is the plasmon at 15.07 eV.", "For light polarised along a, the ε₂ of the transitions between bands is already over 1 at 0.3 eV, the lowest energy that is looked at, so no onset is given. A clear window, in which it stays under 1 just above the plasmon, is looked for only where the plasmon lies under 5 eV.", "At 633 nm, by axis, ε is −2.3 + 29i along a, 9.3 + 27i along b and 1.4 + 31i along c. Depending on the polarisation, it reflects 61% along a, 55% along b and 60% along c, a contrast of 6 points.", "The absorption of a small sphere of it in water has no strong, clear peak between 0.5 and 5 eV, but rises to 53 μm² per μm³ by 5 eV. The sphere's plasmon needs ε₁ near −3.5 and a small ε₂.", "From 1.85 eV to 2.99 eV, ε₁ is negative for one polarisation and positive for another, and that is the widest of several such stretches. But to count as hyperbolic it has to be larger in size than ε₂ in both, and no such range is 0.05 eV wide. Within that stretch it comes nearest at 2.60 eV, where ε is −3.5 + 20i along a, 5.1 + 23i along b and −4.6 + 21i along c."]}, "run_times": {"this_property": ["r²SCAN single point with independent-particle optics (12 atoms, 360 k-points, 180-point k-mesh for the optics, 176 bands, k·p interpolation between the k-points): 3.2 min on 4 vCPUs (Intel Xeon)."]}}